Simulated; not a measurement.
{"formula": "CsNa2Sn2Cl7", "space_group": "Imm2", "property": "Bader charges", "method": {"name": "r²SCAN+rVV10, with Bader's analysis of the density", "program": "our DFT code", "known_error": "In our tests on over 100 crystals, our DFT code's and VASP's mean charges of an element differed by 0.01 e in the median, and by about 0.3 e at most, in perchlorates, where our DFT code's match a calculation with all the electrons."}, "notes": ["Sites are numbered by element in the order of the structure's list, and are given only where an element's atoms differ by 0.05 e or more.", "A Bader charge is not an oxidation state: in a salt it's usually smaller, and in an alloy it also counts how the atoms share the space.", "Our own script averages the atoms' charges, and gives any maximum of the density on a bond between two like atoms of a non-metal or metalloid to those atoms.", "The values leave out spin–orbit coupling.", "The remaining notes are on the crystal's structure and ground state.", "The gap of a halide in r²SCAN+rVV10 is typically 25 to 35% too narrow, by our tests.", "With spin–orbit coupling a gap in r²SCAN+rVV10 is usually too narrow, so it needn't be nearer the real one than the gap without."], "structure": {"cell": {"a": 5.564, "b": 21.985, "c": 5.651}, "sites": [["Cs", "2a", 0, 0, 0], ["Na", "4d", 0, 0.251, 0.4768], ["Sn", "4d", 0, 0.3766, 0.997], ["Cl", "2b", 0, 0.5, 1.0073], ["Cl", "4d", 0, 0.1207, 0.4818], ["Cl", "4d", 0, 0.2466, 0.9727], ["Cl", "4d", 0, 0.3814, 0.5398]], "relaxed_in": "r²SCAN+rVV10", "starting_structure": "a calculated one from the Alexandria database"}, "values": {"mean_charges_e": {"Cs": 0.9, "Na": 0.88, "Sn": 1.32, "Cl": -0.76}, "charges_of_unlike_sites_e": {"Cl1": -0.73, "Cl2": -0.74, "Cl3": -0.81, "Cl4": -0.73}, "mean_basin_volumes_Å3": {"Cs": 41.7, "Na": 9.3, "Sn": 21.8, "Cl": 34.2}}, "ground_state": {"method": "r²SCAN+rVV10", "program": "our DFT code", "energy_above_hull_meV_per_atom": 40, "magnetic_order": "none"}, "run_times": {"this_property": ["Our DFT code, r²SCAN+rVV10 single point with Bader charges (12 atoms, 147 k-points): 51 s on 4 vCPUs (Intel Xeon)."]}}